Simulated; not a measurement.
{"material": "Tm on GaSb(110)", "family": "semiconductors under one contact", "design": {"semiconductor": "GaSb", "face": "(110)", "contact": "Tm"}, "name": "Tm on GaSb(110)", "semiconductor": "GaSb", "semiconductor_face": "(110)", "contact": "Tm", "contact_structure": "hcp", "contact_space_group": "P6_3/mmc", "spin": "none, so any magnetic order is left out", "terminating_element": null, "segregated_element": null, "method": "Periodic cells of alternating semiconductor and contact, each with two interfaces and its own orientation of the contact, which takes the strain. The learned potential PET-MAD chose each cell's endings and arrangement. Our DFT code then relaxed all but the semiconductor's middle in r²SCAN (PAW, 480 eV). A barrier joins r²SCAN's Fermi level to the bulk's HSE06 band edges through the electrostatic potential in that middle, with spin–orbit coupling in the valence edge. It and the interface energy are means of the cell's two interfaces. The interface energy is against the bulk semiconductor and the strained contact, whose strain energy is the learned potential's, at the chemical potentials given, which are in the middle of any range that is left free, and against the pure element for any added atoms. That with no reservoir has each cell at the potentials that favour it least, of those that the two crystals allow. A relaxation has settled once its forces are under 0.12 eV/Å and the next step promises under 0.03 eV, or once they are under 0.35 eV/Å and two steps have gained under 0.03 eV.", "check_against_measurements": {"summary": "The calculated electron barriers were compared with 84 published values, for cleanly laid metals and a few silicides on 16 semiconductors, and their difference between two semiconductors under one contact was 0.42 eV off (root mean square), or 0.38 eV without two partly finished cases. Diamond, SiC, GaN and ZnO were then set aside, as their barriers had been 0.6 to 1.2 eV off in separate checks of changing the contact, and on the other eleven it was 0.30 eV off, against 0.58 eV for predicting none, with barriers that were 0.16 eV too low on average, and nearly 0.4 eV on ZnS, ZnTe and CdTe. The difference between two contacts on one III–V crystal was worse than predicting none, and so was that between two nitrides or other such compounds on Si or Ge. On Ge, counting a later comparison, six of the seven contacts that were calculated under 0.35 eV measure 0.49 to 0.60. The ordered alloys, InAs, GaSb, AlSb, AlP, BP, BAs, BeTe, CdSe, the polar faces of CdS, compound contacts on any of these but Si and Ge, hole barriers, interface energies and the effect of changing the face are unchecked.", "properties": {"electron barrier": {"bar": "missed, with an error in a change of 0.42 eV, against a bar of 0.40 and 1.50 for predicting no change, once two partly finished cases are counted", "least_change_taken_as_resolved": "0.45 eV"}}, "failed": {"a barrier's change between two contacts on one III–V crystal": "an error in a change of 0.22 eV, against a bar of 0.40 and 0.17 for predicting no change", "a barrier's change between two nitrides or other such compounds on Si or Ge": "an error in a change of 0.36 eV, against a bar of 0.40 and 0.26 for predicting no change"}}, "known_limit": "Where our DFT code holds a lanthanide's 4f shell in the core, it uses pslibrary's PAW files with an added f projector. That projector was set by agreement with VASP, so a repeat in VASP isn't wholly independent.", "notes": ["the 4f electrons of Tm are held in the core, as for a trivalent atom", "every interface is clean and at 0 K; the search lets the outer 3 to 4 Å of each crystal mix, which for a reactive metal can take up most or all of the contact, as that may be only 11 Å thick", "the search is short and can miss the lowest arrangement, and the barriers have no image lowering or band bending", "the k-mesh is shifted to leave out the zone's centre, so states at a band's very edge aren't sampled; a negative barrier means that the Fermi level lies in the band, and its size is rough", "VASP supplied the band edges' small steps from the k-mesh to the true extrema, and the spin–orbit shift", "the learned potential was given Y in place of Tm"], "caution": "Some of these results are doubtful; see the notes after them.", "electron_barrier_eV": 0.2, "hole_barrier_eV": 0.33, "hse06_band_gap_eV": 0.54, "interface_energy_J_per_m2": -2.38, "interface_energy_with_no_reservoir_J_per_m2": -2.33, "values_are": "means over the cells", "cells_without_a_result": 0, "barrier_standard_error_eV": 0.09, "barrier_standard_error_is": "from the difference between a cell's two interfaces", "chemical_potentials_against_the_elements_eV": {"Ga": -0.23, "Sb": -0.23, "Tm": 0.0}, "cells": [{"contact_face": "(10-10)", "contact_strains_percent": [5.5, -3.5], "area_angstrom2": 79.8, "formula": "Ga39Sb40Tm41", "electron_barrier_eV": 0.37, "hole_barrier_eV": 0.16, "interface_energy_J_per_m2": -2.3, "depth_of_the_deepest_atom_whose_bonding_differs_from_the_bulks_angstrom": 4.1, "k_mesh": [4, 4, 1], "largest_force_eV_per_angstrom": 0.055, "relaxation_settled": true, "thickest_mixed_layer_angstrom": 7.2, "contact_atoms": 41, "contact_atoms_over_3.6_angstrom_from_the_semiconductors": 6, "structure_from_the_learned_potential": {"lattice_angstrom": [[4.336, 6.132, 0.0], [-8.672, 6.132, 0.0], [2.318, -2.807, 44.253]], "species": ["Tm", "Tm", "Ga", "Tm", "Sb", "Sb", "Tm", "Tm", "Tm", "Tm", "Sb", "Sb", "Tm", "Tm", "Sb", "Ga", "Ga", "Ga", "Ga", "Tm", "Ga", "Tm", "Sb", "Tm", "Sb", "Sb", "Ga", "Sb", "Sb", "Ga", "Ga", "Sb", "Sb", "Sb", "Ga", "Ga", "Ga", "Sb", "Sb", "Sb", "Ga", "Ga", "Ga", "Sb", "Sb", "Sb", "Ga", "Ga", "Ga", "Sb", "Sb", "Sb", "Ga", "Ga", "Ga", "Sb", "Sb", "Sb", "Ga", "Ga", "Ga", "Sb", "Sb", "Sb", "Ga", "Ga", "Ga", "Ga", "Sb", "Ga", "Ga", "Sb", "Sb", "Sb", "Ga", "Sb", "Sb", "Ga", "Ga", "Ga", "Tm", "Sb", "Sb", "Tm", "Ga", "Tm", "Ga", "Tm", "Sb", "Sb", "Tm", "Tm", "Sb", "Tm", "Sb", "Ga", "Tm", "Ga", "Tm", "Ga", "Tm", "Tm", "Tm", "Tm", "Tm", "Tm", "Tm", "Tm", "Tm", "Tm", "Tm", "Tm", "Tm", "Tm", "Tm", "Tm", "Tm", "Tm", "Tm", "Tm"], "cartesian_positions_angstrom": [[-2.262, 11.483, -17.948], [-4.983, 8.789, -18.487], [-3.993, 6.435, -16.839], [-2.681, 8.88, -15.435], [-4.59, 11.507, -15.776], [0.272, 7.688, -15.714], [0.811, 4.674, -14.909], [-6.229, 6.998, -14.728], [-3.189, 4.906, -14.152], [-1.302, 1.798, -14.091], [-3.691, 7.676, -12.806], [-5.992, 4.423, -13.006], [-4.788, 10.592, -12.771], [-0.481, 7.439, -12.704], [1.365, 2.642, -12.494], [-0.804, 4.486, -12.387], [-2.684, 3.035, -11.662], [2.131, 6.615, -11.499], [-2.478, 6.134, -10.79], [-5.809, 6.642, -10.766], [0.112, 5.697, -10.254], [-2.432, 9.222, -10.256], [-4.358, 11.615, -9.95], [-0.275, 2.664, -9.757], [-4.014, 4.329, -9.511], [-6.494, 7.825, -7.771], [-0.011, 6.047, -7.707], [-2.237, 1.631, -7.612], [-2.107, 7.745, -7.616], [-4.246, 6.197, -7.519], [-0.041, 0.184, -7.396], [-4.336, 4.599, -5.42], [-4.336, 10.731, -5.42], [0.0, 4.599, -5.42], [-2.168, 9.198, -5.42], [-6.504, 9.198, -5.42], [-2.168, 3.066, -5.42], [-2.168, 7.665, -3.252], [-6.504, 7.665, -3.252], [-2.168, 1.533, -3.252], [-4.336, 6.132, -3.252], [-4.336, 12.264, -3.252], [0.0, 6.132, -3.252], [-4.336, 4.599, -1.084], [-4.336, 10.731, -1.084], [0.0, 4.599, -1.084], [-2.168, 9.198, -1.084], [-6.504, 9.198, -1.084], [-2.168, 3.066, -1.084], [-2.168, 7.665, 1.084], [-6.504, 7.665, 1.084], [-2.168, 1.533, 1.084], [-4.336, 6.132, 1.084], [4.336, 6.132, 1.084], [0.0, 6.132, 1.084], [-4.336, 4.599, 3.252], [-4.336, 10.731, 3.252], [0.0, 4.599, 3.252], [-2.168, 9.198, 3.252], [-6.504, 9.198, 3.252], [-2.168, 3.066, 3.252], [-2.168, 7.665, 5.42], [-6.504, 7.665, 5.42], [-2.168, 1.533, 5.42], [-4.336, 6.132, 5.42], [4.336, 6.132, 5.42], [0.0, 6.132, 5.42], [2.09, 3.212, 7.415], [-4.324, 10.681, 7.539], [-2.14, 9.177, 7.613], [-2.08, 3.071, 7.591], [-4.29, 4.592, 7.678], [-0.037, 4.742, 7.686], [-6.598, 7.765, 9.446], [-4.364, 6.398, 9.682], [2.312, 7.459, 9.643], [-2.133, 7.868, 9.994], [-4.547, 11.539, 10.015], [0.022, 6.072, 10.114], [-6.161, 9.694, 11.388], [0.543, 1.27, 11.96], [-5.344, 5.761, 12.196], [-2.032, 3.006, 12.012], [-3.294, 9.87, 12.256], [0.359, 4.627, 12.222], [-2.34, 6.043, 12.567], [-5.61, 8.331, 13.524], [1.206, 7.047, 14.026], [-4.588, 11.966, 14.488], [-1.747, 8.377, 14.557], [0.394, 3.177, 14.957], [-5.836, 5.774, 15.224], [-2.782, 3.882, 14.95], [-4.204, 9.281, 16.177], [0.851, 5.92, 16.896], [-2.531, 4.016, 19.22], [-0.098, 9.025, 17.269], [-6.479, 7.75, 17.542], [3.784, 6.607, 17.506], [-2.472, 11.064, 18.069], [-2.126, 6.085, 16.655], [0.386, 3.498, 18.681], [-5.035, 10.057, 19.951], [-0.753, 6.35, 19.79], [-7.234, 6.736, 20.819], [-1.942, 1.409, 20.87], [-1.454, 9.571, 20.439], [-4.316, 6.499, 19.233], [-3.86, 7.961, 22.716], [0.639, 4.113, 22.076], [-5.913, 4.588, 23.718], [-1.524, 2.538, 24.26], [-6.841, 7.932, 24.246], [-2.863, 4.666, 22.138], [-4.993, 11.412, 23.48], [-0.356, 7.298, 23.181], [-5.961, 5.602, 26.887], [-0.356, 0.962, 26.884], [-4.274, 9.412, 26.205], [0.833, 4.819, 25.817]]}, "structure_relaxed_in_r2scan": {"lattice_angstrom": [[4.336, 6.132, 0.0], [-8.672, 6.132, 0.0], [2.244, -2.652, 43.322]], "species": ["Tm", "Tm", "Ga", "Tm", "Sb", "Sb", "Tm", "Tm", "Tm", "Tm", "Sb", "Sb", "Tm", "Tm", "Sb", "Ga", "Ga", "Ga", "Ga", "Tm", "Ga", "Tm", "Sb", "Tm", "Sb", "Sb", "Ga", "Sb", "Sb", "Ga", "Ga", "Sb", "Sb", "Sb", "Ga", "Ga", "Ga", "Sb", "Sb", "Sb", "Ga", "Ga", "Ga", "Sb", "Sb", "Sb", "Ga", "Ga", "Ga", "Sb", "Sb", "Sb", "Ga", "Ga", "Ga", "Sb", "Sb", "Sb", "Ga", "Ga", "Ga", "Sb", "Sb", "Sb", "Ga", "Ga", "Ga", "Ga", "Sb", "Ga", "Ga", "Sb", "Sb", "Sb", "Ga", "Sb", "Sb", "Ga", "Ga", "Ga", "Tm", "Sb", "Sb", "Tm", "Ga", "Tm", "Ga", "Tm", "Sb", "Sb", "Tm", "Tm", "Sb", "Tm", "Sb", "Ga", "Tm", "Ga", "Tm", "Ga", "Tm", "Tm", "Tm", "Tm", "Tm", "Tm", "Tm", "Tm", "Tm", "Tm", "Tm", "Tm", "Tm", "Tm", "Tm", "Tm", "Tm", "Tm", "Tm", "Tm"], "cartesian_positions_angstrom": [[-2.31, 11.53, -17.799], [-5.034, 8.976, -17.934], [-4.02, 6.36, -16.691], [-2.73, 8.82, -15.308], [-4.638, 11.462, -15.647], [0.149, 7.606, -15.6], [0.726, 4.63, -14.823], [-6.178, 6.881, -14.652], [-3.214, 4.912, -13.943], [-1.437, 1.786, -14.053], [-3.823, 7.693, -12.745], [-6.034, 4.338, -12.946], [-4.843, 10.563, -12.729], [-0.57, 7.38, -12.655], [1.312, 2.514, -12.562], [-0.848, 4.434, -12.302], [-2.716, 2.915, -11.621], [2.039, 6.546, -11.487], [-2.502, 6.028, -10.975], [-5.95, 6.581, -10.814], [0.033, 5.607, -10.187], [-2.469, 9.194, -10.256], [-4.401, 11.52, -9.928], [-0.278, 2.527, -9.858], [-4.112, 4.418, -9.572], [-6.492, 7.813, -7.795], [0.044, 6.071, -7.696], [-2.195, 1.662, -7.633], [-2.106, 7.736, -7.625], [-4.258, 6.188, -7.512], [-0.01, 0.186, -7.39], [-4.336, 4.599, -5.42], [-4.336, 10.731, -5.42], [0.0, 4.599, -5.42], [-2.168, 9.198, -5.42], [-6.504, 9.198, -5.42], [-2.168, 3.066, -5.42], [-2.168, 7.665, -3.252], [-6.504, 7.665, -3.252], [-2.168, 1.533, -3.252], [-4.336, 6.132, -3.252], [-4.336, 12.264, -3.252], [0.0, 6.132, -3.252], [-4.336, 4.599, -1.084], [-4.336, 10.731, -1.084], [0.0, 4.599, -1.084], [-2.168, 9.198, -1.084], [-6.504, 9.198, -1.084], [-2.168, 3.066, -1.084], [-2.168, 7.665, 1.084], [-6.504, 7.665, 1.084], [-2.168, 1.533, 1.084], [-4.336, 6.132, 1.084], [4.336, 6.132, 1.084], [0.0, 6.132, 1.084], [-4.336, 4.599, 3.252], [-4.336, 10.731, 3.252], [0.0, 4.599, 3.252], [-2.168, 9.198, 3.252], [-6.504, 9.198, 3.252], [-2.168, 3.066, 3.252], [-2.168, 7.665, 5.42], [-6.504, 7.665, 5.42], [-2.168, 1.533, 5.42], [-4.336, 6.132, 5.42], [4.336, 6.132, 5.42], [0.0, 6.132, 5.42], [2.148, 3.19, 7.471], [-4.336, 10.775, 7.653], [-2.173, 9.228, 7.575], [-2.104, 3.054, 7.617], [-4.304, 4.593, 7.674], [-0.016, 4.713, 7.696], [-6.674, 7.742, 9.513], [-4.468, 6.34, 9.724], [2.265, 7.528, 9.751], [-2.202, 7.808, 9.917], [-4.597, 11.604, 10.207], [0.027, 6.048, 10.112], [-6.076, 9.64, 11.406], [0.721, 1.244, 12.154], [-5.115, 5.477, 12.277], [-1.849, 2.987, 12.141], [-3.216, 9.834, 12.126], [0.442, 4.622, 12.263], [-2.219, 6.167, 12.416], [-5.219, 8.058, 13.364], [1.419, 7.01, 14.035], [-4.604, 11.444, 14.298], [-1.284, 8.356, 14.404], [1.523, 3.504, 14.984], [-5.832, 5.948, 15.239], [-1.48, 3.059, 15.569], [-3.752, 8.923, 16.093], [1.021, 6.008, 17.298], [-2.801, 4.051, 19.335], [0.196, 9.106, 17.04], [-6.463, 8.02, 17.418], [3.961, 6.629, 16.94], [-2.504, 11.112, 17.849], [-1.846, 5.908, 16.283], [-0.168, 3.405, 18.36], [-5.339, 10.138, 19.41], [-1.239, 6.416, 19.626], [-7.413, 6.825, 20.329], [-2.251, 1.286, 20.245], [-1.526, 9.68, 20.08], [-4.374, 6.454, 18.702], [-3.966, 8.056, 22.116], [0.26, 4.083, 21.612], [-6.42, 4.519, 23.175], [-1.642, 2.38, 23.694], [-6.904, 7.937, 23.654], [-3.226, 4.748, 22.159], [-5.366, 11.383, 22.762], [-0.5, 7.349, 22.7], [-6.045, 5.654, 26.212], [-0.391, 1.015, 26.241], [-4.463, 9.611, 25.481], [0.589, 4.815, 25.073]]}}, {"contact_face": "(10-11)", "contact_strains_percent": [-2.5, -2.8], "area_angstrom2": 106.4, "formula": "Ga50Sb54Tm51", "electron_barrier_eV": 0.07, "hole_barrier_eV": 0.47, "interface_energy_J_per_m2": -2.63, "rough_electron_barriers_at_the_semiconductors_upper_and_lower_faces_from_the_field_in_its_middle_eV": [-0.13, 0.27], "depth_of_the_deepest_atom_whose_bonding_differs_from_the_bulks_angstrom": 4.5, "k_mesh": [4, 4, 1], "largest_force_eV_per_angstrom": 0.12, "relaxation_settled": false, "thickest_mixed_layer_angstrom": 10.5, "contact_atoms": 51, "contact_atoms_over_3.6_angstrom_from_the_semiconductors": 1, "structure_from_the_learned_potential": {"lattice_angstrom": [[8.672, 6.132, 0.0], [-8.672, 6.132, 0.0], [-1.763, -3.435, 41.902]], "species": ["Tm", "Tm", "Tm", "Tm", "Tm", "Ga", "Sb", "Tm", "Tm", "Tm", "Tm", "Tm", "Tm", "Sb", "Tm", "Tm", "Ga", "Sb", "Ga", "Sb", "Tm", "Sb", "Sb", "Tm", "Tm", "Tm", "Ga", "Tm", "Tm", "Ga", "Tm", "Sb", "Sb", "Sb", "Ga", "Ga", "Sb", "Sb", "Sb", "Sb", "Ga", "Ga", "Ga", "Sb", "Sb", "Sb", "Sb", "Ga", "Ga", "Ga", "Ga", "Sb", "Sb", "Sb", "Sb", "Ga", "Ga", "Ga", "Ga", "Sb", "Sb", "Sb", "Sb", "Ga", "Ga", "Ga", "Ga", "Sb", "Sb", "Sb", "Sb", "Ga", "Ga", "Ga", "Ga", "Sb", "Sb", "Sb", "Sb", "Ga", "Ga", "Ga", "Ga", "Sb", "Sb", "Sb", "Sb", "Ga", "Ga", "Ga", "Ga", "Ga", "Sb", "Ga", "Sb", "Sb", "Sb", "Ga", "Ga", "Ga", "Sb", "Ga", "Ga", "Sb", "Ga", "Sb", "Sb", "Tm", "Sb", "Ga", "Sb", "Sb", "Sb", "Tm", "Tm", "Tm", "Tm", "Ga", "Tm", "Tm", "Tm", "Ga", "Sb", "Ga", "Ga", "Sb", "Sb", "Sb", "Tm", "Tm", "Tm", "Tm", "Ga", "Tm", "Tm", "Tm", "Tm", "Tm", "Ga", "Ga", "Tm", "Tm", "Tm", "Tm", "Tm", "Tm", "Tm", "Tm", "Tm", "Tm", "Tm", "Tm", "Tm", "Tm", "Sb"], "cartesian_positions_angstrom": [[-6.192, 11.63, -19.621], [1.726, 10.849, -18.308], [-2.923, 3.181, -18.608], [-0.298, 1.636, -17.48], [-2.417, 9.109, -18.637], [2.876, 8.052, -17.802], [-1.872, 4.025, -15.742], [-3.21, 6.635, -16.142], [0.356, 7.747, -16.271], [-6.715, 6.712, -15.112], [4.544, 3.527, -15.357], [3.755, 9.422, -15.374], [6.695, 7.517, -14.462], [1.052, 9.872, -14.197], [0.881, 3.911, -14.567], [-1.507, 8.205, -13.219], [-4.17, 6.852, -13.368], [6.212, 4.893, -13.242], [3.002, 2.689, -12.709], [0.41, 1.576, -12.515], [3.364, 5.809, -12.675], [0.388, 5.963, -12.285], [4.557, 8.512, -12.506], [-2.379, 4.743, -12.316], [-6.319, 5.179, -11.857], [6.664, 6.958, -10.718], [-2.07, 9.834, -10.748], [1.264, 3.667, -10.328], [-4.11, 7.781, -10.21], [2.637, 8.912, -10.01], [-0.034, 7.778, -9.867], [4.249, 4.833, -9.842], [0.132, 10.9, -9.701], [-4.133, 4.702, -9.566], [-1.546, 3.766, -9.473], [-0.24, 5.603, -7.826], [2.121, 1.745, -7.813], [-2.138, 1.652, -7.649], [-2.137, 7.685, -7.636], [2.079, 7.546, -7.595], [4.351, 6.172, -7.563], [0.042, 0.102, -7.492], [-4.384, 6.274, -7.44], [-4.336, 4.599, -5.42], [0.0, 10.731, -5.42], [0.0, 4.599, -5.42], [4.336, 4.599, -5.42], [-2.168, 9.198, -5.42], [2.168, 3.066, -5.42], [2.168, 9.198, -5.42], [-2.168, 3.066, -5.42], [-2.168, 7.665, -3.252], [2.168, 1.533, -3.252], [2.168, 7.665, -3.252], [-2.168, 1.533, -3.252], [0.0, 0.0, -3.252], [4.336, 6.132, -3.252], [-4.336, 6.132, -3.252], [0.0, 6.132, -3.252], [0.0, 10.731, -1.084], [4.336, 4.599, -1.084], [-4.336, 4.599, -1.084], [0.0, 4.599, -1.084], [2.168, 3.066, -1.084], [-2.168, 3.066, -1.084], [-2.168, 9.198, -1.084], [2.168, 9.198, -1.084], [2.168, 1.533, 1.084], [-2.168, 1.533, 1.084], [-2.168, 7.665, 1.084], [2.168, 7.665, 1.084], [4.336, 6.132, 1.084], [0.0, 6.132, 1.084], [-8.672, 6.132, 1.084], [-4.336, 6.132, 1.084], [4.336, 4.599, 3.252], [0.0, 4.599, 3.252], [0.0, 10.731, 3.252], [-4.336, 4.599, 3.252], [-2.168, 3.066, 3.252], [2.168, 9.198, 3.252], [2.168, 3.066, 3.252], [-2.168, 9.198, 3.252], [-2.168, 1.533, 5.42], [2.168, 7.665, 5.42], [2.168, 1.533, 5.42], [-2.168, 7.665, 5.42], [0.0, 6.132, 5.42], [-4.336, 6.132, 5.42], [4.336, 6.132, 5.42], [0.0, 0.0, 5.42], [-2.155, 3.13, 7.511], [-4.39, 4.546, 7.493], [-2.17, 9.19, 7.538], [0.054, 4.59, 7.589], [0.041, 10.727, 7.594], [4.287, 4.656, 7.66], [2.134, 9.102, 7.685], [2.188, 2.993, 7.709], [-4.424, 6.151, 9.518], [-2.096, 1.532, 9.604], [-8.473, 6.186, 9.749], [0.154, 6.008, 9.795], [-2.185, 7.576, 9.742], [4.12, 6.368, 9.839], [2.064, 7.946, 10.116], [2.233, 1.678, 10.092], [-2.303, 10.614, 10.221], [-3.994, 4.616, 11.601], [-1.96, 2.898, 11.812], [4.1, 4.91, 12.102], [-0.03, 11.02, 12.102], [0.295, 4.625, 12.141], [-0.41, 7.753, 12.28], [-4.197, 7.653, 12.552], [0.472, 1.627, 13.541], [2.48, 9.88, 13.363], [6.159, 7.464, 13.825], [6.245, 4.384, 14.217], [-2.203, 4.701, 14.128], [2.37, 6.243, 14.292], [-2.043, 7.642, 14.728], [3.118, 3.051, 14.927], [0.309, 8.606, 15.0], [4.378, 8.341, 15.232], [0.165, 11.371, 15.597], [-0.264, 3.39, 16.186], [-4.899, 5.759, 15.315], [-1.989, 0.889, 16.827], [-0.357, 6.449, 16.875], [-6.972, 7.115, 17.433], [-3.727, 7.85, 17.35], [3.856, 7.14, 17.514], [2.334, 9.549, 16.914], [-0.884, 9.666, 18.051], [2.519, 4.482, 17.484], [-3.174, 4.262, 17.586], [-0.192, 3.295, 19.241], [0.149, 9.426, 21.161], [-5.661, 8.559, 20.093], [-1.679, 6.542, 19.839], [-5.767, 5.289, 20.26], [1.78, 7.604, 19.542], [4.773, 5.046, 19.56], [-0.696, -0.145, 20.466], [-2.769, 8.88, 21.573], [1.748, 5.047, 21.42], [1.031, 11.245, 23.776], [-3.443, 2.185, 20.21], [-1.539, 4.509, 22.183], [-2.801, 7.412, 25.704], [2.931, 8.841, 22.535], [3.35, 2.637, 23.482], [-2.18, 1.656, 23.632], [0.964, 2.418, 25.883]]}, "structure_relaxed_in_r2scan": {"lattice_angstrom": [[8.672, 6.132, 0.0], [-8.672, 6.132, 0.0], [-0.96, -3.866, 40.838]], "species": ["Tm", "Tm", "Tm", "Tm", "Tm", "Ga", "Sb", "Tm", "Tm", "Tm", "Tm", "Tm", "Tm", "Sb", "Tm", "Tm", "Ga", "Sb", "Ga", "Sb", "Tm", "Sb", "Sb", "Tm", "Tm", "Tm", "Ga", "Tm", "Tm", "Ga", "Tm", "Sb", "Sb", "Sb", "Ga", "Ga", "Sb", "Sb", "Sb", "Sb", "Ga", "Ga", "Ga", "Sb", "Sb", "Sb", "Sb", "Ga", "Ga", "Ga", "Ga", "Sb", "Sb", "Sb", "Sb", "Ga", "Ga", "Ga", "Ga", "Sb", "Sb", "Sb", "Sb", "Ga", "Ga", "Ga", "Ga", "Sb", "Sb", "Sb", "Sb", "Ga", "Ga", "Ga", "Ga", "Sb", "Sb", "Sb", "Sb", "Ga", "Ga", "Ga", "Ga", "Sb", "Sb", "Sb", "Sb", "Ga", "Ga", "Ga", "Ga", "Ga", "Sb", "Ga", "Sb", "Sb", "Sb", "Ga", "Ga", "Ga", "Sb", "Ga", "Ga", "Sb", "Ga", "Sb", "Sb", "Tm", "Sb", "Ga", "Sb", "Sb", "Sb", "Tm", "Tm", "Tm", "Tm", "Ga", "Tm", "Tm", "Tm", "Ga", "Sb", "Ga", "Ga", "Sb", "Sb", "Sb", "Tm", "Tm", "Tm", "Tm", "Ga", "Tm", "Tm", "Tm", "Tm", "Tm", "Ga", "Ga", "Tm", "Tm", "Tm", "Tm", "Tm", "Tm", "Tm", "Tm", "Tm", "Tm", "Tm", "Tm", "Tm", "Tm", "Sb"], "cartesian_positions_angstrom": [[-5.647, 12.035, -19.709], [0.913, 11.142, -18.478], [-3.629, 2.55, -17.816], [-0.298, 1.625, -17.155], [-2.828, 8.716, -18.512], [2.376, 9.095, -17.055], [-2.012, 3.86, -15.543], [-2.25, 6.803, -15.966], [1.003, 7.267, -15.083], [-6.992, 6.405, -14.956], [4.044, 2.86, -15.355], [3.722, 9.762, -14.611], [6.814, 7.341, -14.285], [0.881, 9.806, -13.48], [0.81, 3.706, -14.372], [-1.778, 8.022, -13.032], [-4.222, 6.466, -13.62], [5.905, 4.658, -13.575], [2.934, 2.302, -12.544], [0.216, 1.582, -12.246], [3.321, 5.537, -12.505], [0.368, 5.89, -12.217], [4.596, 8.212, -12.258], [-2.339, 4.521, -12.212], [-6.328, 5.411, -11.624], [6.599, 6.767, -10.541], [-2.145, 9.851, -10.806], [1.259, 3.601, -10.248], [-4.068, 7.739, -10.088], [2.688, 8.9, -10.076], [0.017, 7.782, -9.867], [4.208, 4.703, -9.719], [0.092, 10.836, -9.673], [-4.098, 4.673, -9.566], [-1.584, 3.53, -9.435], [-0.082, 5.529, -7.942], [2.109, 1.742, -7.783], [-2.179, 1.576, -7.578], [-2.046, 7.649, -7.636], [2.081, 7.648, -7.579], [4.27, 6.193, -7.529], [0.037, 0.069, -7.512], [-4.352, 6.279, -7.429], [-4.336, 4.599, -5.42], [0.0, 10.731, -5.42], [0.0, 4.599, -5.42], [4.336, 4.599, -5.42], [-2.168, 9.198, -5.42], [2.168, 3.066, -5.42], [2.168, 9.198, -5.42], [-2.168, 3.066, -5.42], [-2.168, 7.665, -3.252], [2.168, 1.533, -3.252], [2.168, 7.665, -3.252], [-2.168, 1.533, -3.252], [0.0, 0.0, -3.252], [4.336, 6.132, -3.252], [-4.336, 6.132, -3.252], [0.0, 6.132, -3.252], [0.0, 10.731, -1.084], [4.336, 4.599, -1.084], [-4.336, 4.599, -1.084], [0.0, 4.599, -1.084], [2.168, 3.066, -1.084], [-2.168, 3.066, -1.084], [-2.168, 9.198, -1.084], [2.168, 9.198, -1.084], [2.168, 1.533, 1.084], [-2.168, 1.533, 1.084], [-2.168, 7.665, 1.084], [2.168, 7.665, 1.084], [4.336, 6.132, 1.084], [0.0, 6.132, 1.084], [-8.672, 6.132, 1.084], [-4.336, 6.132, 1.084], [4.336, 4.599, 3.252], [0.0, 4.599, 3.252], [0.0, 10.731, 3.252], [-4.336, 4.599, 3.252], [-2.168, 3.066, 3.252], [2.168, 9.198, 3.252], [2.168, 3.066, 3.252], [-2.168, 9.198, 3.252], [-2.168, 1.533, 5.42], [2.168, 7.665, 5.42], [2.168, 1.533, 5.42], [-2.168, 7.665, 5.42], [0.0, 6.132, 5.42], [-4.336, 6.132, 5.42], [4.336, 6.132, 5.42], [0.0, 0.0, 5.42], [-2.148, 3.061, 7.592], [-4.373, 4.514, 7.502], [-2.145, 9.245, 7.524], [0.041, 4.565, 7.542], [0.029, 10.808, 7.671], [4.311, 4.638, 7.611], [2.101, 9.118, 7.691], [2.198, 3.0, 7.663], [-4.444, 6.158, 9.507], [-2.134, 1.555, 9.794], [-8.419, 6.209, 9.968], [0.074, 6.029, 9.705], [-2.2, 7.652, 9.689], [4.202, 6.292, 9.74], [2.133, 7.853, 10.076], [2.263, 1.753, 10.015], [-2.142, 10.652, 10.332], [-4.245, 4.864, 11.776], [-2.353, 2.966, 12.054], [4.106, 4.822, 11.95], [0.154, 10.957, 12.334], [-0.016, 4.46, 11.899], [-0.28, 7.885, 12.079], [-4.101, 7.91, 12.278], [0.138, 1.565, 13.675], [2.869, 9.015, 13.272], [5.947, 8.14, 14.418], [6.113, 4.946, 14.264], [-2.095, 5.298, 14.026], [1.903, 5.475, 13.979], [-2.023, 8.176, 14.338], [2.921, 2.695, 14.602], [0.417, 7.899, 14.796], [3.876, 7.02, 15.475], [0.041, 11.614, 16.076], [-0.48, 3.508, 15.981], [-5.098, 5.194, 15.271], [-2.323, 0.839, 17.12], [0.263, 6.284, 17.22], [-7.024, 7.711, 17.158], [-3.682, 7.42, 16.467], [3.396, 7.109, 18.184], [2.033, 9.268, 16.727], [-1.356, 9.46, 17.64], [3.584, 4.493, 16.958], [-3.269, 3.97, 17.278], [-0.611, 3.299, 19.16], [-1.153, 9.669, 20.84], [-4.482, 8.507, 19.02], [-2.018, 6.446, 19.68], [-5.324, 5.578, 19.391], [1.454, 8.73, 19.832], [5.238, 5.016, 19.837], [-0.17, -0.135, 19.523], [-3.472, 8.068, 22.045], [1.966, 5.404, 20.287], [1.587, 10.874, 22.318], [-3.729, 2.345, 20.196], [-0.65, 3.899, 22.351], [-1.94, 6.228, 24.885], [3.049, 7.945, 23.012], [3.104, 2.354, 24.781], [-1.992, 0.804, 22.389], [0.632, 1.062, 23.78]]}}, {"contact_face": "(0001)", "contact_strains_percent": [-0.5, -2.5], "area_angstrom2": 106.4, "formula": "Ga53Sb56Tm50", "electron_barrier_eV": 0.16, "hole_barrier_eV": 0.37, "interface_energy_J_per_m2": -2.19, "rough_electron_barriers_at_the_semiconductors_upper_and_lower_faces_from_the_field_in_its_middle_eV": [0.35, -0.02], "k_mesh": [4, 2, 1], "largest_force_eV_per_angstrom": 0.115, "relaxation_settled": true, "thickest_mixed_layer_angstrom": 5.8, "contact_atoms": 50, "contact_atoms_over_3.6_angstrom_from_the_semiconductors": 10, "structure_from_the_learned_potential": {"lattice_angstrom": [[0.0, 6.132, 0.0], [-17.344, 0.0, 0.0], [-1.536, -2.146, 42.535]], "species": ["Tm", "Tm", "Tm", "Tm", "Tm", "Tm", "Tm", "Tm", "Tm", "Tm", "Ga", "Sb", "Ga", "Sb", "Sb", "Sb", "Tm", "Tm", "Tm", "Tm", "Tm", "Tm", "Sb", "Sb", "Ga", "Sb", "Ga", "Sb", "Tm", "Tm", "Tm", "Ga", "Tm", "Ga", "Tm", "Ga", "Ga", "Sb", "Sb", "Sb", "Ga", "Sb", "Ga", "Sb", "Sb", "Ga", "Ga", "Sb", "Ga", "Ga", "Sb", "Sb", "Sb", "Sb", "Sb", "Ga", "Ga", "Ga", "Ga", "Sb", "Sb", "Sb", "Sb", "Ga", "Ga", "Ga", "Ga", "Sb", "Sb", "Sb", "Sb", "Ga", "Ga", "Ga", "Ga", "Sb", "Sb", "Sb", "Sb", "Ga", "Ga", "Ga", "Ga", "Sb", "Sb", "Sb", "Sb", "Ga", "Ga", "Ga", "Ga", "Sb", "Sb", "Sb", "Sb", "Ga", "Ga", "Ga", "Ga", "Ga", "Sb", "Ga", "Ga", "Sb", "Ga", "Sb", "Sb", "Sb", "Ga", "Sb", "Ga", "Sb", "Sb", "Ga", "Ga", "Tm", "Tm", "Ga", "Sb", "Ga", "Sb", "Ga", "Tm", "Sb", "Ga", "Tm", "Sb", "Ga", "Tm", "Tm", "Tm", "Tm", "Tm", "Sb", "Sb", "Ga", "Sb", "Ga", "Sb", "Tm", "Tm", "Tm", "Tm", "Tm", "Tm", "Tm", "Tm", "Tm", "Tm", "Tm", "Tm", "Tm", "Tm", "Tm", "Tm", "Tm", "Tm", "Tm", "Tm"], "cartesian_positions_angstrom": [[-12.703, 4.392, -18.591], [-10.52, 1.839, -18.609], [-2.352, 4.41, -18.609], [-9.395, 4.876, -18.515], [-5.92, 4.377, -18.45], [-16.138, 4.267, -18.274], [-7.176, 1.342, -18.308], [-0.53, 1.25, -18.142], [-3.919, 1.33, -18.307], [-14.242, 1.223, -17.854], [-8.313, 3.184, -16.471], [-11.441, 0.084, -16.373], [-14.101, 3.44, -16.148], [-16.293, -0.262, -15.619], [-5.551, -0.132, -15.73], [-2.357, 2.879, -15.845], [-11.146, 3.274, -15.427], [-2.345, -0.202, -15.357], [-5.531, 2.885, -15.2], [-16.743, 2.66, -14.774], [-8.704, 0.287, -14.897], [-13.44, 0.654, -14.196], [-8.455, 3.479, -13.757], [-13.508, 3.769, -13.43], [-10.956, 1.481, -12.656], [-1.094, 0.63, -12.759], [-15.493, 2.136, -12.238], [-5.068, 2.21, -12.289], [-2.18, 3.665, -12.264], [-6.115, 5.272, -12.304], [-10.884, 4.751, -11.955], [-8.52, 0.689, -11.804], [-15.844, 5.285, -12.03], [-2.998, 1.018, -10.978], [-12.98, 1.635, -10.448], [-9.958, 2.336, -10.347], [-7.039, 2.283, -10.337], [-8.438, 4.655, -9.961], [-13.285, 4.727, -9.904], [-4.194, 5.016, -9.899], [-15.515, 2.951, -9.819], [-0.245, 4.497, -9.667], [-2.419, 2.965, -9.459], [-10.779, 1.533, -7.785], [-6.542, 1.589, -7.721], [-8.623, 6.049, -7.643], [-12.95, 6.042, -7.623], [-15.139, 1.498, -7.596], [-0.006, 6.122, -7.571], [-4.414, 0.046, -7.515], [-2.205, 1.464, -7.392], [-13.008, 4.599, -5.42], [-8.672, 4.599, -5.42], [-4.336, 4.599, -5.42], [0.0, 4.599, -5.42], [-10.84, 3.066, -5.42], [-6.504, 3.066, -5.42], [-2.168, 3.066, -5.42], [-15.176, 3.066, -5.42], [-10.84, 1.533, -3.252], [-6.504, 1.533, -3.252], [-2.168, 1.533, -3.252], [-15.176, 1.533, -3.252], [-8.672, 0.0, -3.252], [-4.336, 0.0, -3.252], [0.0, 0.0, -3.252], [-13.008, 0.0, -3.252], [-8.672, 4.599, -1.084], [-4.336, 4.599, -1.084], [0.0, 4.599, -1.084], [-13.008, 4.599, -1.084], [-6.504, 3.066, -1.084], [-2.168, 3.066, -1.084], [-15.176, 3.066, -1.084], [-10.84, 3.066, -1.084], [-6.504, 1.533, 1.084], [-2.168, 1.533, 1.084], [-15.176, 1.533, 1.084], [-10.84, 1.533, 1.084], [-4.336, 0.0, 1.084], [0.0, 0.0, 1.084], [-13.008, 0.0, 1.084], [-8.672, 0.0, 1.084], [-4.336, 4.599, 3.252], [0.0, 4.599, 3.252], [-13.008, 4.599, 3.252], [-8.672, 4.599, 3.252], [-2.168, 3.066, 3.252], [-15.176, 3.066, 3.252], [-10.84, 3.066, 3.252], [-6.504, 3.066, 3.252], [-2.168, 1.533, 5.42], [-15.176, 1.533, 5.42], [-10.84, 1.533, 5.42], [-6.504, 1.533, 5.42], [0.0, 0.0, 5.42], [-13.008, 0.0, 5.42], [-8.672, 0.0, 5.42], [-4.336, 0.0, 5.42], [-15.192, 3.144, 7.536], [-4.351, 4.534, 7.538], [-10.914, 3.099, 7.526], [-2.132, 3.13, 7.536], [-8.678, 4.516, 7.549], [-6.487, 3.003, 7.611], [-17.339, 4.69, 7.678], [-13.037, 4.688, 7.722], [-2.211, 1.578, 9.643], [-4.22, 6.039, 9.667], [-10.812, 1.534, 9.623], [-8.646, 5.996, 9.697], [-15.134, 1.68, 9.78], [-6.402, 1.462, 9.791], [-0.063, 6.106, 10.011], [-12.958, 5.988, 10.166], [-8.627, 2.236, 11.724], [-12.717, 2.723, 11.727], [-15.473, 3.499, 12.114], [-3.358, 4.955, 12.036], [-3.288, 2.23, 12.047], [-8.324, 5.171, 12.204], [-0.636, 5.049, 12.355], [-15.62, 0.435, 12.568], [-0.594, 2.36, 12.664], [-12.824, 5.476, 12.767], [-5.698, 0.521, 12.812], [-10.777, 1.299, 13.596], [-7.4, 2.266, 14.536], [-4.699, 3.557, 14.508], [-10.338, 4.355, 14.636], [-2.095, 0.611, 14.69], [-16.324, 3.752, 14.98], [-13.259, 0.903, 15.278], [-7.202, 5.009, 15.636], [-16.325, 0.734, 15.81], [-5.099, 0.893, 15.777], [-2.019, 3.641, 15.886], [-9.472, 1.448, 15.94], [-13.234, 3.957, 16.065], [-7.218, 2.386, 17.63], [-3.73, 2.202, 18.147], [-0.352, 2.296, 18.251], [-10.952, 2.535, 18.169], [-8.925, 5.494, 18.176], [-15.66, 5.286, 18.383], [-14.401, 2.272, 18.346], [-1.824, 5.35, 18.427], [-5.37, 5.315, 18.254], [-12.311, 5.559, 18.486], [-3.711, 4.324, 21.179], [-2.076, 1.225, 21.24], [-7.173, 4.286, 21.105], [-5.602, 1.237, 21.062], [-10.569, 4.456, 21.129], [-9.04, 1.318, 21.062], [-14.087, 4.456, 21.351], [-12.464, 1.476, 21.097], [-0.204, 4.26, 21.45], [-15.986, 1.19, 21.245]]}, "structure_relaxed_in_r2scan": {"lattice_angstrom": [[0.0, 6.132, 0.0], [-17.344, 0.0, 0.0], [-1.482, -2.062, 41.829]], "species": ["Tm", "Tm", "Tm", "Tm", "Tm", "Tm", "Tm", "Tm", "Tm", "Tm", "Ga", "Sb", "Ga", "Sb", "Sb", "Sb", "Tm", "Tm", "Tm", "Tm", "Tm", "Tm", "Sb", "Sb", "Ga", "Sb", "Ga", "Sb", "Tm", "Tm", "Tm", "Ga", "Tm", "Ga", "Tm", "Ga", "Ga", "Sb", "Sb", "Sb", "Ga", "Sb", "Ga", "Sb", "Sb", "Ga", "Ga", "Sb", "Ga", "Ga", "Sb", "Sb", "Sb", "Sb", "Sb", "Ga", "Ga", "Ga", "Ga", "Sb", "Sb", "Sb", "Sb", "Ga", "Ga", "Ga", "Ga", "Sb", "Sb", "Sb", "Sb", "Ga", "Ga", "Ga", "Ga", "Sb", "Sb", "Sb", "Sb", "Ga", "Ga", "Ga", "Ga", "Sb", "Sb", "Sb", "Sb", "Ga", "Ga", "Ga", "Ga", "Sb", "Sb", "Sb", "Sb", "Ga", "Ga", "Ga", "Ga", "Ga", "Sb", "Ga", "Ga", "Sb", "Ga", "Sb", "Sb", "Sb", "Ga", "Sb", "Ga", "Sb", "Sb", "Ga", "Ga", "Tm", "Tm", "Ga", "Sb", "Ga", "Sb", "Ga", "Tm", "Sb", "Ga", "Tm", "Sb", "Ga", "Tm", "Tm", "Tm", "Tm", "Tm", "Sb", "Sb", "Ga", "Sb", "Ga", "Sb", "Tm", "Tm", "Tm", "Tm", "Tm", "Tm", "Tm", "Tm", "Tm", "Tm", "Tm", "Tm", "Tm", "Tm", "Tm", "Tm", "Tm", "Tm", "Tm", "Tm"], "cartesian_positions_angstrom": [[-12.693, 4.279, -18.357], [-10.502, 1.72, -18.405], [-2.417, 4.37, -18.284], [-9.401, 4.718, -18.285], [-5.963, 4.287, -18.232], [-16.169, 4.186, -17.995], [-7.189, 1.262, -18.186], [-0.545, 1.197, -17.9], [-3.935, 1.267, -18.059], [-14.253, 1.129, -17.678], [-8.317, 2.994, -16.312], [-11.411, -0.056, -16.151], [-14.142, 3.31, -15.974], [-16.373, -0.347, -15.426], [-5.452, -0.235, -15.584], [-2.4, 2.825, -15.58], [-11.143, 3.153, -15.314], [-2.267, -0.259, -15.208], [-5.552, 2.802, -15.142], [-16.799, 2.578, -14.676], [-8.588, 0.23, -14.954], [-13.562, 0.744, -14.161], [-8.474, 3.447, -13.65], [-13.502, 3.847, -13.335], [-10.959, 1.481, -12.722], [-1.14, 0.647, -12.64], [-15.491, 2.154, -12.169], [-5.161, 2.219, -12.206], [-2.199, 3.654, -12.258], [-6.175, 5.248, -12.317], [-10.863, 4.79, -12.024], [-8.502, 0.801, -12.051], [-15.933, 5.276, -12.108], [-3.034, 1.155, -10.898], [-12.95, 1.679, -10.552], [-9.98, 2.345, -10.386], [-7.174, 2.323, -10.291], [-8.466, 4.758, -10.035], [-13.214, 4.792, -9.955], [-4.167, 5.083, -9.964], [-15.393, 3.042, -9.776], [-0.17, 4.523, -9.664], [-2.361, 3.082, -9.436], [-10.784, 1.551, -7.78], [-6.554, 1.586, -7.707], [-8.644, 6.06, -7.643], [-12.946, 6.053, -7.636], [-15.114, 1.518, -7.596], [0.018, 6.147, -7.576], [-4.413, 0.042, -7.538], [-2.202, 1.481, -7.415], [-13.008, 4.599, -5.42], [-8.672, 4.599, -5.42], [-4.336, 4.599, -5.42], [0.0, 4.599, -5.42], [-10.84, 3.066, -5.42], [-6.504, 3.066, -5.42], [-2.168, 3.066, -5.42], [-15.176, 3.066, -5.42], [-10.84, 1.533, -3.252], [-6.504, 1.533, -3.252], [-2.168, 1.533, -3.252], [-15.176, 1.533, -3.252], [-8.672, 0.0, -3.252], [-4.336, 0.0, -3.252], [0.0, 0.0, -3.252], [-13.008, 0.0, -3.252], [-8.672, 4.599, -1.084], [-4.336, 4.599, -1.084], [0.0, 4.599, -1.084], [-13.008, 4.599, -1.084], [-6.504, 3.066, -1.084], [-2.168, 3.066, -1.084], [-15.176, 3.066, -1.084], [-10.84, 3.066, -1.084], [-6.504, 1.533, 1.084], [-2.168, 1.533, 1.084], [-15.176, 1.533, 1.084], [-10.84, 1.533, 1.084], [-4.336, 0.0, 1.084], [0.0, 0.0, 1.084], [-13.008, 0.0, 1.084], [-8.672, 0.0, 1.084], [-4.336, 4.599, 3.252], [0.0, 4.599, 3.252], [-13.008, 4.599, 3.252], [-8.672, 4.599, 3.252], [-2.168, 3.066, 3.252], [-15.176, 3.066, 3.252], [-10.84, 3.066, 3.252], [-6.504, 3.066, 3.252], [-2.168, 1.533, 5.42], [-15.176, 1.533, 5.42], [-10.84, 1.533, 5.42], [-6.504, 1.533, 5.42], [0.0, 0.0, 5.42], [-13.008, 0.0, 5.42], [-8.672, 0.0, 5.42], [-4.336, 0.0, 5.42], [-15.221, 3.072, 7.614], [-4.374, 4.526, 7.528], [-10.882, 3.079, 7.552], [-2.116, 3.164, 7.523], [-8.666, 4.519, 7.527], [-6.501, 2.99, 7.629], [-17.324, 4.71, 7.713], [-13.033, 4.602, 7.624], [-2.246, 1.586, 9.6], [-4.292, 6.106, 9.608], [-10.764, 1.51, 9.653], [-8.642, 6.012, 9.66], [-15.077, 1.552, 9.81], [-6.505, 1.52, 9.868], [-0.074, 6.14, 10.082], [-12.967, 5.889, 9.963], [-8.747, 2.052, 12.029], [-12.731, 2.264, 11.729], [-14.643, 3.688, 13.293], [-3.413, 5.062, 11.995], [-3.306, 2.159, 12.009], [-8.44, 5.079, 12.128], [-0.726, 5.128, 12.457], [-15.779, 0.614, 12.649], [-0.675, 2.454, 12.671], [-12.942, 5.369, 12.472], [-5.758, 0.509, 12.8], [-10.918, 2.031, 14.189], [-7.124, 2.247, 14.584], [-4.667, 3.514, 14.281], [-10.608, 5.048, 14.437], [-2.17, 0.727, 14.694], [-16.778, 3.886, 15.104], [-13.603, 0.864, 15.045], [-7.028, 5.006, 15.518], [-16.547, 0.843, 15.894], [-4.983, 1.027, 15.75], [-2.341, 3.803, 16.016], [-8.938, 1.167, 15.787], [-13.599, 4.01, 15.942], [-7.052, 2.335, 17.687], [-3.676, 2.188, 18.232], [-0.378, 2.437, 18.228], [-10.976, 2.377, 17.444], [-8.842, 5.334, 17.982], [-15.624, 5.286, 18.223], [-14.387, 2.236, 18.226], [-1.602, 5.513, 18.348], [-5.091, 5.265, 18.003], [-12.295, 5.487, 18.208], [-3.595, 4.307, 20.938], [-2.008, 1.169, 21.078], [-7.046, 4.165, 20.801], [-5.59, 1.082, 20.841], [-10.501, 4.3, 20.714], [-9.031, 1.24, 20.668], [-13.982, 4.422, 21.032], [-12.378, 1.436, 20.672], [-0.112, 4.173, 21.181], [-15.927, 1.046, 20.988]]}}], "notes_on_the_results": {"notes": ["the relaxation of cell 2 stopped before it had settled, so those values aren't a fully relaxed interface's", "at electron barriers under 0.20 eV the Fermi level is inside r²SCAN's own conduction band, whose electrons may hold the barrier up", "in all of its cells the two crystals have mixed, so the interface isn't abrupt: the barrier there is that of the mixed layer found, and not of the contact's own crystal and face, and the interface energy includes the heat of that reaction, as far as this thin cell and short search let it go", "the search could add or remove atoms at the chemical potentials given, as if from a reservoir, and the interface energy includes what that gained; had the two crystals been their only source, with pure elements left over, the same cells would give −2.33 J/m², or less if those elements reacted in turn", "in cells 1 and 2 the thin contact has sheared, changed its structure or lost its order, as most atoms in its middle have left its crystal's sites, and the interface energy includes what that gained", "the learned potential has this contact's own cell up to 4% from r²SCAN's, so its choice of cells, and the strain energy that the interface energy rests on, are less sure", "the calculated gap is 0.2 to 0.4 eV narrower than the measured one"]}, "run_times": ["structure search with the learned potential PET-MAD, 3 runs (120 to 159 atoms): 598 to 1,142 s each on 16 vCPUs (AMD EPYC).", "r²SCAN relaxation in our DFT code (120 atoms): 307 s on 16 vCPUs (AMD EPYC).", "r²SCAN single point in our DFT code (120 atoms): 384 s on 60 vCPUs (AMD EPYC).", "r²SCAN relaxation in our DFT code, 2 runs (155 to 159 atoms): 258 to 3,404 s each on 60 vCPUs (AMD EPYC).", "r²SCAN single point in our DFT code, 2 runs (155 to 159 atoms): 108 to 193 s each on 60 vCPUs (AMD EPYC)."]}